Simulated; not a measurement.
{"formula": "Cu3BrF4", "space_group": "P-1", "property": "magnetic ground state among collinear orders", "method": {"name": "r²SCAN+U (U = 3 eV on Cu)", "program": "dft", "known_error": "It can choose the wrong order, or give one to a crystal that really has none, and on three antiferromagnets of divalent Cu in our tests, r²SCAN with a U made the strongest coupling 1.3 to 1.9 times the measured one. Its competing phases and elements may have used any of our builds. Put on one zero, their energies agreed within 0.13 meV per atom in nine of ten, but about one magnetic run in fifty ended in another state."}, "notes": ["The moments are spins alone, and a site's is that within a sphere whose radius is about 0.4 of its atom's shortest bond.", "A label such as Cu2 counts that element's sites, in the structure's order.", "In our tests on five chlorides and bromides, the gap in r²SCAN with a U was up to 1.5 eV too narrow. We have tested no fluoride, whose gap may be several eV too narrow.", "With a U, an order of the d orbitals can distort a crystal far more than it really does."], "caution": "Some of these results are doubtful; see the notes after them.", "structure": {"cell": {"a": 5.117, "b": 6.748, "c": 7.495, "alpha": 72.86, "beta": 85.27, "gamma": 68.55}, "sites": [["Cu", "1a", 0, 0, 0], ["Cu", "1b", 0, 0, 0.5], ["Cu", "2i", 0.2782, 0.4251, 0.1034], ["Cu", "2i", 0.2983, 0.4034, 0.6129], ["Br", "2i", 0.2873, 0.0244, 0.728], ["F", "2i", 0.0653, 0.2713, 0.0554], ["F", "2i", 0.085, 0.4498, 0.3339], ["F", "2i", 0.334, 0.6979, 0.4831], ["F", "2i", 0.4901, 0.4142, 0.871]], "relaxed_in": "r²SCAN+U (U = 3 eV on Cu)", "starting_structure": "a calculated one from the Alexandria database"}, "values": {"magnetic_order": "antiferromagnetic", "kind_of_order_is_decided_in_this_method": false, "net_moment_μB_per_formula_unit": 0.0, "site_moments_μB": {"Cu2": [0.11, -0.11], "Cu3": [0.75, -0.75], "Cu4": [0.69, -0.69], "Br": [0.04, -0.04], "F1": [0.06, -0.06], "F3": [0.1, -0.1]}, "list_of_orders": [{"order": "parallel spins", "energy_meV_per_magnetic_atom": 0}, {"order": "spins opposed in none of the Cu–Cu pairs at 3.04 Å, none at 3.09 Å, all at 3.65 Å and all at 4.91 Å", "energy_meV_per_magnetic_atom": 2.9}, {"order": "the ground state's order (spins opposed in none of the Cu–Cu pairs at 3.04 Å, all at 3.09 Å, half at 3.65 Å and all at 4.91 Å)", "energy_meV_per_magnetic_atom": 4.5}, {"order": "spins opposed in 1/4 of the Cu–Cu pairs at 3.04 Å, 1/4 at 3.09 Å, 1/4 at 3.65 Å and half at 4.91 Å", "energy_meV_per_magnetic_atom": 4.6}, {"order": "spins opposed in all of the Cu–Cu pairs at 3.04 Å, all at 3.09 Å, all at 3.65 Å and none at 4.91 Å", "energy_meV_per_magnetic_atom": 5.5}]}, "ground_state": {"method": "r²SCAN+U", "program": "dft", "energy_above_hull_meV_per_atom": 87}, "notes_on_the_results": {"notes": ["The lowest orders lie so close that the rougher and the final runs rank them differently, so the kind of order isn't decided.", "By their coarse meshes of k-points, the list's energies can be several meV off.", "The crystal's relaxation began in space group C2/c with 16 atoms in the primitive cell, and didn't keep that symmetry.", "Spins are opposed in all of the Cu3–Cu3 pairs at 2.96 Å and in none of the Cu4–Cu4 pairs at 2.99 Å. The spins form (−1 1 1) layers 1.5 to 1.7 Å apart, two up and two down.", "This is the lowest state found from 13 collinear starts. The list's distances and energies, per magnetic atom, are from rougher runs with fewer k-points, on the structure to which parallel spins first relaxed. With the two compared states relaxed and with the full k-points, this state lies 1.7 meV per magnetic atom below parallel spins. The list leaves out further states, from +5.0 up. The atoms that count as magnetic here are 2/3 of the Cu.", "Parallel spins gain 15.9 meV per magnetic atom by a distortion that changes the crystal's symmetry, to which an opposed order led, and the comparison allows for that.", "The electrons with a U may settle in several states, and this is the lowest that a search found in this cell. The orbitals with a U have less symmetry than the starting structure, and the atoms were free to follow."]}}